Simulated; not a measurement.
{"formula": "YMn2Si2", "space_group": "I4/mmm", "property": "electric field gradients and quadrupole couplings", "method": {"name": "r²SCAN", "program": "dft", "known_error": "In our tests on 74 crystals, none a known magnet or with a U, 83 quadrupole couplings lay typically 10% from the measured ones, but small ones can be far off, and in four salts with nearly degenerate d orbitals Fe's Mössbauer splittings were mostly 1.6 to 3 times too large."}, "notes": ["The gradients are for atoms at rest. Vzz is the tensor's principal value of largest size. A coupling is the size of eQVzz/h, for the isotope's tabulated quadrupole moment Q (Stone, IAEA, INDC(NDS)-0833, 2021).", "The gradients are those of the magnetic state, whose order, uneven filling of the orbitals or slight distortion can give a site a gradient or an asymmetry that the structure's symmetry forbids. Where it makes a site's atoms differ, the largest is given. An NQR line leaves out the hyperfine field of that order, which would split it.", "The remaining notes are on the crystal's structure and ground state.", "r²SCAN can give a metal moments that are too large, or that the real one lacks, and can choose the wrong order."], "caution": "Some of these results are doubtful; see the notes after them.", "structure": {"cell": {"a": 3.882, "c": 10.485}, "sites": [["Y", "2a", 0, 0, 0], ["Mn", "4d", 0, 0.5, 0.25], ["Si", "4e", 0, 0, 0.3821]], "relaxed_in": "r²SCAN", "starting_structure": "a calculated one from the Materials Project"}, "values": {"sites": {"Y": {"Vzz_1e21_V_per_m2": -4.0, "asymmetry": 0.0}, "Mn": {"Vzz_1e21_V_per_m2": 0.72, "asymmetry": 0.0, "Vzz_axis": "along c", "isotope": "55Mn", "quadrupole_coupling_size_MHz": 5.77, "highest_NQR_line_MHz": 1.73}, "Si": {"Vzz_1e21_V_per_m2": 1.93, "asymmetry": 0.0}}}, "ground_state": {"method": "r²SCAN", "program": "dft", "energy_above_hull_meV_per_atom": 0, "magnetic_order": "antiferromagnetic"}, "notes_on_the_results": {"notes": ["By Löwdin's projections, Mn's d orbitals hold 5.88 electrons, and dxy + dx²−y² − (dxz + dyz)/2 − dz² is +0.02, with z along the axis of Vzz. These counts move charge from anions to cations, so they compare only between sites with like neighbours, and to about 0.03 electron. A positive imbalance makes Vzz more positive, but uneven p orbitals, which aren't counted, often outweigh it.", "At Y and Si, a coarser mesh of k-points may change the gradient by up to a quarter, or by 0.04 × 10²¹ V/m² where it is small."]}, "run_times": {"this_property": ["r²SCAN single point with electric field gradients, 2 runs (10 atoms, spin-polarised): 8 s (1,152 k-points) and 12 s (2,560 k-points) on 16 vCPUs (AMD EPYC).", "r²SCAN single point (10 atoms, 588 k-points, spin-polarised): 6 s on 16 vCPUs (AMD EPYC).", "Together these used 6.9 vCPU-minutes."]}}